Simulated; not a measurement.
{"formula": "Tl2SrUS4", "space_group": "P2/m", "property": "magnetic ground state among collinear orders", "method": {"name": "r²SCAN+rVV10", "program": "dft", "known_error": "On compounds of Ce, Yb and the actinides in our tests, it told rightly whether a magnet has a net moment or is an antiferromagnet in 29 of 41, and gave moments to 30 of 43 that have no magnetic order. Its competing phases and elements may have used any of our builds. Put on one zero, their energies agreed within 0.13 meV per atom in nine of ten, but about one magnetic run in fifty ended in another state."}, "notes": ["The moments are spins alone, and a site's is that within a sphere whose radius is about 0.4 of its atom's shortest bond.", "A label such as S1 counts that element's sites, in the structure's order.", "The values with spin–orbit coupling rest on a further run, with no atom moved and the spins started along c. All the others leave it out. A small change in an actinide's spin doesn't show that the coupling matters little.", "A partly filled 5f shell has several states in r²SCAN, and a calculation can end in one that is up to 0.1 eV per atom above the lowest, with another gap and another ranking of the magnetic orders.", "The moments on uranium are the spins alone, without the orbital moment, which opposes the spin and is usually as large or larger. The real moments on uranium, and their order, may be quite different, or they may vanish.", "r²SCAN puts the filled 5f levels of uranium too high and the empty ones too low, so the real gap may be much wider than r²SCAN's.", "The ground state's two gaps alone don't show whether spin–orbit coupling has inverted the bands.", "With spin–orbit coupling a gap in r²SCAN+rVV10 is usually too narrow, unless the bands are inverted, so it needn't be nearer the real one than the gap without."], "caution": "Some of these results are doubtful; see the notes after them.", "values": {"magnetic_order": "antiferromagnetic", "kind_of_order_is_decided_in_this_method": true, "net_moment_μB_per_formula_unit": 0.0, "site_moments_μB": {"U": [1.91, -1.91], "S1": [0.04, -0.04], "S2": [0.03, -0.03]}, "with_spin_orbit": {"sizes_of_spin_moments_μB": {"U": 1.79}}, "without_it_on_the_same_k_points": {"sizes_of_spin_moments_μB": {"U": 1.91}}, "list_of_orders": [{"order": "the ground state's order (spins opposed in none of the U–U pairs at 4.17 Å, none at 7.21 Å and all at 7.75 Å)", "energy_meV_per_magnetic_atom": -36}, {"order": "spins opposed in none of the U–U pairs at 4.17 Å, all at 7.21 Å and none at 7.75 Å", "energy_meV_per_magnetic_atom": -34}, {"order": "spins opposed in all of the U–U pairs at 4.17 Å, none at 7.21 Å and all at 7.75 Å", "energy_meV_per_magnetic_atom": -1.8}, {"order": "spins opposed in all of the U–U pairs at 4.17 Å, all at 7.21 Å and none at 7.75 Å", "energy_meV_per_magnetic_atom": -1.5}, {"order": "parallel spins", "energy_meV_per_magnetic_atom": 0}]}, "structure": {"cell": {"a": 7.208, "b": 4.17, "c": 7.752, "beta": 108.03}, "sites": [["Tl", "1a", 0, 0, 0], ["Tl", "1e", 0.5, 0.5, 0], ["Sr", "1f", 0, 0.5, 0.5], ["U", "1g", 0.5, 0, 0.5], ["S", "2m", 0.265, 0, 0.706], ["S", "2n", 0.2853, 0.5, 0.2967]], "relaxed_in": "r²SCAN+rVV10", "starting_structure": "a calculated one from the Alexandria database"}, "ground_state": {"method": "r²SCAN+rVV10", "program": "dft", "energy_above_hull_meV_per_atom": 33}, "notes_on_the_results": {"notes": ["By their coarse meshes of k-points, the list's energies can be several meV off.", "Spins are parallel out to 7.21 Å, and opposed in all of the U–U pairs at 7.75 Å and in none at 8.33 Å. The spins form alternating (001) layers, 7.4 Å apart.", "This is the lowest state found from nine collinear starts. The list's distances and energies, per U, are from rougher runs with fewer k-points, on the structure relaxed from parallel spins. With the two compared states relaxed and with the full k-points, this state lies 1.1 meV per U below parallel spins. The list leaves out further states, from +4.9 up.", "The list's differences are far larger than the final runs', so its states probably have other fillings of the orbitals, and those differences aren't couplings of the spins."]}}